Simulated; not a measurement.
{"formula": "Y6Rh2O", "space_group": "P2_1/c", "property": "plasma frequency and Fermi velocity", "method": {"name": "r²SCAN", "program": "The DFT code and BoltzTraP2 26.3.1", "known_error": "In our tests on 28 metals, its plasma frequencies missed the measured ones by 13% in the median and were mostly too high, most of all in the magnets Fe and FeSn, at 1.7 and 2.6 times the measured."}, "notes": ["BoltzTraP2 interpolated the bands from 1057 irreducible k-points. The sums over the Fermi surface are at 300 K, without spin–orbit coupling. The plasma frequency is Drude's, unscreened. All electrons are taken to have one mean free path λ, which isn't calculated. Correlations that make electrons heavier are left out.", "These are the figures of the magnetic order that is given, and can change much with that order."], "caution": "The crystal's structure or ground state is in some doubt; see the notes after the results.", "values": {"plasma_frequency_eV": 1.58, "rms_fermi_velocity_1e5_m_per_s": 1.81, "resistivity_times_mean_free_path_1e-16_ohm_m2": 38.8, "lowest_plasma_frequency_eV": 1.38, "highest_plasma_frequency_eV": 1.71, "resistivity_times_mean_free_path_along_best_axis_1e-16_ohm_m2": 34.4, "resistivity_times_mean_free_path_along_worst_axis_1e-16_ohm_m2": 46.5, "spin_polarisation_of_current_percent": -1}, "structure": {"cell": {"a": 6.369, "b": 7.007, "c": 11.312, "beta": 122.74}, "sites": [["Y", "4e", 0.1194, 0.0385, 0.2439], ["Y", "4e", 0.2384, 0.6827, 0.0638], ["Y", "4e", 0.3723, 0.173, 0.0598], ["Rh", "4e", 0.3017, 0.1054, 0.757], ["O", "2a", 0, 0, 0]], "relaxed_in": "r²SCAN", "starting_structure": "a calculated one from the Alexandria database"}, "ground_state": {"method": "r²SCAN", "program": "dft", "energy_above_hull_meV_per_atom": 27, "magnetic_order": "ferromagnetic"}, "notes_on_the_results": {"notes": ["The plasma frequency is 1.71 eV along b, 1.61 at 17° from a and 1.38 at 17° from the normal to the ab plane, with a root mean square of 1.58.", "The resistivity times λ is 34.4 × 10⁻¹⁶ Ω m² along b, 37.3 at 17° from a and 46.5 at 17° from the normal to the ab plane, with a harmonic mean of 38.8.", "The mean plasma frequency is 1.11 eV for the majority spin and 1.12 eV for the minority spin, which add in squares. In these sums the two spins have 0.36 and 0.33 states per eV and atom, with root-mean-square velocities of 1.75 and 1.86 × 10⁵ m/s. With one relaxation time, the current's spin polarisation is 1%, in favour of the minority spin.", "The remaining notes are on the crystal's structure and ground state.", "DFT often gives a metal weak moments that the real one lacks, so this one's may not be real."]}, "run_times": {"this_property": ["r²SCAN single point with band energies, 9 runs (18 atoms, 240 k-points, spin-polarised): from 84 s (bands at 57 k-points) to 3.7 min (bands at 390 k-points) on 16 vCPUs (AMD EPYC), summing to 23 min.", "BoltzTraP2, band interpolation and Boltzmann transport, 4 runs (18 atoms): from 3 s (20 bands, 57 irreducible k-points) to 10 s (21 bands, 1,057 irreducible k-points) on 4 vCPUs (AMD EPYC), summing to 21 s.", "Together these used 6.1 vCPU-hours."]}}